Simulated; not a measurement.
{"reaction": "SnCl3(dmae) → SnCl3 + dmae", "what": "Loss of dmae from trichloro(2-dimethylaminoethoxo)tin as a radical, in the gas", "ligands": {"dmae": "2-dimethylaminoethoxo"}, "about": "Each species is calculated as one uncharged molecule in vacuum, in its lowest form found, whatever its form in a real solid, liquid or vapour. Molecules are chosen to fill series, and some have never been made.", "series": ["Loss of dmae from MCl3(dmae) as a radical, in the gas", "Loss of X from SnCl3X as a radical, in the gas"], "method": {"program": "The DFT code, in Gaussian basis sets, with all electrons and scalar relativity (X2C).", "structures": "Shapes, conformers and spins were searched with the learned potential OrbMol-v2. The lowest few of each spin were then relaxed in PBE0-D3(BJ), which also gave the harmonic vibrations. That used x2c-TZVPPall on C and H, and the energies' basis on other atoms.", "energies": "Single points on those structures, each with a search for lower electronic states, in x2c-TZVPPall (quadruple zeta from K on) with added diffuse functions, and with no counterpoise correction. Open shells are unrestricted, and so is a singlet where that lowers it. Each species has the spin that is lowest in ωB97M-V, which is the main method. ωB97M(2) is a double hybrid.", "CCSD(T)": "On restricted Hartree–Fock orbitals, in x2c-TZVPPall, plus MP2's change on going to x2c-QZVPPall with added diffuse functions. Hf to Hg instead have cc-pwCVTZ-PP and cc-pwCVQZ-PP, with core potentials. The valence is correlated, with any shells just under it, and the rest is frozen. It isn't extrapolated to a complete basis.", "thermal_terms": "An ideal gas at 1 bar, of rigid rotors with PBE0-D3(BJ)'s unscaled harmonic vibrations. The entropy of modes under about 100 cm⁻¹ is damped by Grimme's formula. Only one conformer counts, so entropies and free energies of floppy molecules are rough. All the methods share these terms, and the spin–orbit shift.", "charges_and_bond_orders": "Intrinsic charges and spin populations come from the DFT code's own form of intrinsic atomic orbitals, and bond orders are Wiberg–Mayer indices in similar orbitals.", "spin_orbit_coupling": "Its shift is that of self-consistent two-component PBE0, in a triple-zeta basis with spin–orbit core potentials on heavy atoms. A light degenerate radical has its first-order lowering instead, and a free F, Cl or Br atom has its hydride's shift plus that lowering (an atom's from the DFT code's built-in PBE atom)."}, "check_against_measurements": "This reaction counts as unchecked, as the check had too few cases like it. On 36 measured main-group bond enthalpies (nearly all to H, halogens or alkyls, and none of them to Ga or In), ωB97M-V is off by a mean of 10 kJ/mol (3.1%), and passes the marks that were set beforehand.", "check_of_the_search": "Of 139 random reactions that were searched again, with 2.5 times the effort and other random starts, 0 of 263 species and 2 of 32 saddles came out over 4 kJ/mol lower. The largest fall in a barrier was 41 kJ/mol (13%). The reaction enthalpies moved by a mean of 0.1 kJ/mol (0.04%). That leaves out 1 whose repeat hadn't ended.", "products_less_reactants": {"enthalpy_at_298_K_kJ_per_mol": {"ωB97M-V": 363.5, "PBE0-D3(BJ)": 332.7, "r²SCAN-D4": 318.1, "ωB97M(2)": 379.3, "CCSD(T)": 384.3}, "agreement": "The 5 values agree on its sign. They span 66 kJ/mol, or 18% of ωB97M-V's.", "its_parts_kJ_per_mol": {"ωB97M-V electronic energy": 378.7, "spin–orbit shift": -0.3, "PBE0-D3(BJ) zero-point energy": -17.3, "heating to 298 K": 2.4}, "PBE0-D3(BJ)_entropy_at_298_K_J_per_mol_K": 217, "ωB97M-V_Gibbs_energy_at_1_bar_kJ_per_mol": {"298 K": 299, "500 K": 254, "700 K": 211}, "D3(BJ)_dispersion's_part_of_PBE0's_value_kJ_per_mol": 26.6}, "the_broken_bond_in_PBE0-D3(BJ)": {"ligand": "dmae", "binds": "by 2 of its 2 possible donor atoms", "distances_Å": {"Sn–O": 1.973, "Sn–N": 2.382}, "sum_of_those_bonds'_orders": 0.99, "ligand's_intrinsic_charge_e": -0.22, "ligand's_Bader_charge_e": -0.47, "electronic_energy_to_part_the_unrelaxed_fragments_kJ_per_mol": 393, "their_relaxation_afterwards_kJ_per_mol": {"the rest": -9, "the ligand": -37}}, "ceilings_on_the_rate": {"method": "A rough ceiling, as no path was searched: the equilibrium constant, times the rate at which the two products would rejoin if every collision of hard spheres 5 Å across did so, and at most kT/h. A barrier to rejoining, a change of spin or the need to line up makes the real rate lower, perhaps by powers of ten. It's the forward rate alone, in the high-pressure limit, so a small molecule at a reactor's pressure can be far slower, and a surface far faster. The rates aren't checked against measurements, and an error of 10 kJ/mol changes one 8-fold at 300 °C. The methods share their entropies, whose error can be tenfold too, and isn't in the spread.", "200 °C": {"log10_of_the_rate_per_s": {"ωB97M-V": -19.0, "PBE0-D3(BJ)": -15.6, "r²SCAN-D4": -14.0, "ωB97M(2)": -20.8, "CCSD(T)": -21.3}, "spread_across_methods_in_powers_of_ten": 7.3, "in_ωB97M-V": {"set_by": "the products' parting", "ΔH_kJ_per_mol": 362, "log10_of_the_prefactor_of_exp(−ΔH/RT)_per_s": 20.9}}, "300 °C": {"log10_of_the_rate_per_s": {"ωB97M-V": -12.1, "PBE0-D3(BJ)": -9.3, "r²SCAN-D4": -7.9, "ωB97M(2)": -13.5, "CCSD(T)": -14.0}, "spread_across_methods_in_powers_of_ten": 6.0, "in_ωB97M-V": {"set_by": "the products' parting", "ΔH_kJ_per_mol": 361, "log10_of_the_prefactor_of_exp(−ΔH/RT)_per_s": 20.8}}, "400 °C": {"log10_of_the_rate_per_s": {"ωB97M-V": -7.2, "PBE0-D3(BJ)": -4.8, "r²SCAN-D4": -3.7, "ωB97M(2)": -8.4, "CCSD(T)": -8.8}, "spread_across_methods_in_powers_of_ten": 5.1, "in_ωB97M-V": {"set_by": "the products' parting", "ΔH_kJ_per_mol": 360, "log10_of_the_prefactor_of_exp(−ΔH/RT)_per_s": 20.8}}}, "species": [{"species": "SnCl3(dmae)", "name": "trichloro(2-dimethylaminoethoxo)tin", "formula": "C4H10Cl3NOSn", "spin": "singlet", "starts_relaxed": {"by the learned potential": 24, "by DFT, until clearly higher": 2}, "in_PBE0-D3(BJ)": {"bonds_to_the_centre": [{"ligand": "Cl", "count": 2, "distances_Å": {"Sn–Cl": 2.328}, "bond_order": 0.79, "relaxed_force_constant_N_per_m": 214, "ligand's_intrinsic_charge_e": -0.38}, {"ligand": "Cl", "count": 1, "distances_Å": {"Sn–Cl": 2.345}, "bond_order": 0.74, "relaxed_force_constant_N_per_m": 186, "ligand's_intrinsic_charge_e": -0.4}, {"ligand": "dmae", "count": 1, "binds": "by 2 of its 2 possible donor atoms", "distances_Å": {"Sn–O": 1.973, "Sn–N": 2.382}, "sum_of_those_bonds'_orders": 0.99, "ligand's_intrinsic_charge_e": -0.22}], "angles_degrees": {"Cl–Sn–Cl": [96, 102, 111], "Cl–Sn–N": [85, 90, 167], "Cl–Sn–O": [93, 113, 132], "N–Sn–O": [77]}, "centre's_charge_e": {"intrinsic": 1.39, "Bader": 2.19}, "dipole_moment_D": 7.44, "highest_filled_level_eV": -8.23, "orbital_gap_eV": 6.15, "zero_point_energy_kJ_per_mol": 393.9, "entropy_at_298_K_J_per_mol_K": 486, "strongest_harmonic_infrared_bands_[cm⁻¹,km/mol]": [[366, 141], [1145, 108], [1502, 52], [3014, 49], [3038, 121]], "atoms_Å": "Sn 0.000 0.000 0.000; Cl 2.124 0.803 0.511; Cl -1.189 1.558 1.288; Cl 0.028 -2.097 1.026; O 0.395 -0.082 -1.931; C -0.514 -0.674 -2.809; C -1.653 -1.369 -2.073; N -2.111 -0.512 -0.978; C -2.743 0.707 -1.490; C -3.036 -1.214 -0.088; H 0.004 -1.420 -3.421; H -0.913 0.085 -3.494; H -1.298 -2.301 -1.628; H -2.477 -1.601 -2.758; H -3.107 1.300 -0.656; H -2.024 1.303 -2.050; H -3.580 0.447 -2.147; H -3.967 -1.445 -0.617; H -3.258 -0.579 0.769; H -2.579 -2.136 0.263"}}, {"species": "SnCl3", "name": "tin trichloride", "formula": "Cl3Sn", "spin": "doublet", "⟨S²⟩_in_ωB97M-V": 0.755, "starts_relaxed": {"by the learned potential": 16, "by DFT, until clearly higher": 3}, "in_PBE0-D3(BJ)": {"bonds_to_the_centre": [{"ligand": "Cl", "count": 3, "distances_Å": {"Sn–Cl": 2.331}, "bond_order": 0.89, "relaxed_force_constant_N_per_m": 207, "ligand's_intrinsic_charge_e": -0.33}], "angles_degrees": {"Cl–Sn–Cl": [108]}, "centre's_charge_e": {"intrinsic": 1.0, "Bader": 1.58}, "centre's_intrinsic_spin_population": 0.59, "dipole_moment_D": 1.97, "highest_filled_level_eV": -7.72, "orbital_gap_eV": 2.65, "zero_point_energy_kJ_per_mol": 8.3, "entropy_at_298_K_J_per_mol_K": 348, "strongest_harmonic_infrared_bands_[cm⁻¹,km/mol]": [[118, 6], [345, 10], [366, 146]], "atoms_Å": "Sn 0.000 0.000 0.000; Cl -1.473 1.237 1.317; Cl 0.089 1.012 -2.099; Cl 2.119 0.175 0.958"}}, {"species": "dmae", "name": "2-dimethylaminoethoxyl radical", "formula": "C4H10NO", "smiles": "CN(C)CC[O]", "spin": "doublet", "⟨S²⟩_in_ωB97M-V": 0.758}], "run_times": ["search over shapes, conformers and spins, with the learned potential OrbMol-v2, 3 runs (4 to 20 atoms): 23 to 117 s each on 4 vCPUs (AMD EPYC).", "PBE0-D3(BJ) relaxations and vibrations, in the DFT code (20 atoms): 511 s on 8 vCPUs (AMD EPYC).", "single points in four functionals, with PBE0's charges and bond orders, in the DFT code (20 atoms): 196 s on 8 vCPUs (AMD EPYC).", "PBE0-D3(BJ) relaxations and vibrations, in the DFT code, 2 runs (4 to 16 atoms): 90 to 277 s each on 4 vCPUs (AMD EPYC).", "single points in four functionals, with PBE0's charges and bond orders, in the DFT code, 2 runs (4 to 16 atoms): 46 to 119 s each on 4 vCPUs (AMD EPYC).", "PBE0 single points without and with spin–orbit coupling, in the DFT code (20 atoms): 29 s on 8 vCPUs (AMD EPYC).", "CCSD(T) in a triple-zeta basis, and MP2 in a quadruple-zeta one, in the DFT code (20 atoms): 24 s on one H200.", "PBE0 single points without and with spin–orbit coupling, in the DFT code, 2 runs (4 to 16 atoms): 43 to 62 s each on 4 vCPUs (AMD EPYC).", "CCSD(T) in a triple-zeta basis, and MP2 in a quadruple-zeta one, in the DFT code (4 atoms): 57 s on 8 vCPUs (AMD EPYC).", "CCSD(T) in a triple-zeta basis, and MP2 in a quadruple-zeta one, in the DFT code (16 atoms): 837 s on 16 vCPUs (AMD EPYC).", "PBE0-D3(BJ) single points of the two unrelaxed fragments, in the DFT code (16 atoms): 13 s on 8 vCPUs (AMD EPYC)."]}